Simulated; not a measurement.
{"step": "Hf(CH3O)(MeCp)2(CH3)* → Hf(CH3O)(MeCp)2* + CH3*", "abbreviations": {"MeCp": "methylcyclopentadienyl, C6H7"}, "face": "HfN(100)", "about": "Part of a network of reactions for the thermal atomic layer deposition of HfN on itself. The slab was cut from the crystal at rev-vdW-DF2's lattice (a = 4.529 Å), and is 6.9 Å thick, with its lowest 50% of atoms held and Hf and N outermost. In rev-vdW-DF2 it had the lowest surface energy of 6 endings with the film's own formula, of 6 low-index faces that aren't polar, each in its smallest cell. In rev-vdW-DF2's tests of this slab with Cl, CO and an adatom, a finer k-mesh than the energies' moved an energy of adsorption by up to 0.02 eV (1.1%), a wider cell (where the site was the same) by 0.01 eV (0.6%), and more held layers by 0.07 eV (3.0%), where the percentages are of those energies' mean size. Its low work function can bring the program's warning of density in the vacuum, but 7.5 Å more vacuum moved the energies of NH₃, NH₂ and Br by at most 0.001 eV (0.1% of their binding). Vibrations are taken on a rigid slab, so by the reduced mass the stretch of a bond to one of its N, other than H's, can be a quarter or more too low.", "method": "Plane-wave PAW DFT in our DFT code. rev-vdW-DF2 made the structures and vibrations, from starts that learned potentials proposed, and r²SCAN+rVV10, optB88-vdW and RPBE are single points on those structures. optB88-vdW is close kin to rev-vdW-DF2, so their agreement shows little, and RPBE has no dispersion, so it binds large fragments too weakly. A star marks what is adsorbed. Each fragment is alone in its cell on a clean face, where a film that grows is crowded and rough. Energies are electronic, with no zero-point energy unless they say so. The slab is Hf60N60, with its lowest 60 atoms held, in a cell of 1.54 nm² by 27.5 Å, with a dipole correction. Its k-mesh is 2×2 shifted for structures and 3×3 shifted for energies, which are extrapolated from a Gaussian smearing of 0.2 eV. Each energy had a search for lower electronic states. rev-vdW-DF2's also tested for a magnet, and the other methods have spin only where it found one. Wavenumbers are with the slab held still, so by the reduced mass the stretch of a bond to one of its atoms is too low, by up to about half where that atom is much the lighter. Reactants and products are each at their lowest found, and apart, from runs that aren't among those timed here. For a metal complex that any cycle doses, a whole silane, H2, O2, O3 and N2O, that is only among the forms in which it lands from the gas. Free molecules and solids were relaxed in rev-vdW-DF2 too, in cells and meshes of their own, and each method has one cutoff for them and the slab. Atoms count as bonded within 1.22 times the sum of their covalent radii plus 0.1 Å, and hollows of different stacking aren't told apart.", "search": "The learned potential PET-MAD began 18 scans and 40 guesses with the bonds half made, and refined the lowest, which it also tried at 24 other places. Another learned potential climbed from 32 copies of the lowest tops. DFT tried 3 of the lowest paths, and a lower one may exist. Moves between sites and conformers are taken to be faster than the step. One calculator jumped between all these structures, which is the likely cause of any warning on its trajectory's energy.", "known_errors": ["Against 15 barriers of small molecules on Ru, Rh, Ir and NiAl, derived from measurements (three are those of functionals that match molecular beams, one of them RPBE), the mean absolute error was 0.41 eV (46% of the mean size) in rev-vdW-DF2, 0.50 (55%) in r²SCAN+rVV10, 0.35 (39%) in optB88-vdW and 0.16 (18%) in RPBE. On average rev-vdW-DF2 put the 7 from the gas 0.56 eV (77%) too low, the 5 splittings on the surface 0.29 eV (31%) too low and the 3 recombinations 0.28 eV (22%) too high. In rev-vdW-DF2, 29 differences between them of over 0.2 eV (0.87 on average) were 58% off, and 86% had the right sign. So rev-vdW-DF2 missed our pass mark (0.2 eV and 25%, with differences under 50% off and 85% right in sign). RPBE met it. Trends between faces are barely tested. No measured case had a halogen, a precursor or a large ligand, or was on Mo or a silicide.", "In all 26 whole reactions that were checked against tabulated enthalpies (of metal halides, carbonyls and RuO₄), all four methods put the way from the gaseous precursor to the film too far uphill, by a mean 1.6 to 1.9 eV a molecule (47% to 57% of the mean size). Their spread doesn't show this error, and how it's shared among the steps is unknown.", "A random 162 steps were searched again on PET-MAD alone, about three times as hard and from another seed. In rev-vdW-DF2 its top was over 0.1 eV lower (about 14% of a typical barrier) in 24, and that much higher in 11. Only 10 of the lower ones were converged saddles that lead to the products, and those were at most 0.5 eV lower.", "As a test of the program alone, VASP made r²SCAN+rVV10 single points on the same structures for 1099 steps of smaller fragments without spin. Its barriers differed from our DFT code's by a mean 0.004 eV (0.6% of their mean size), and by at most 0.03."], "outcome": "The top is a saddle that was converged on DFT's forces, with a negative curvature along its mode. DFT relaxations from its two sides gave the structures before and after it. Those could stop at 0.05 eV/Å, so either may be a shelf and no true minimum. It's the highest point of a path of several stages, not all of which DFT followed.", "top_above_the_reactants_eV": {"rev-vdW-DF2": 0.79, "r²SCAN+rVV10": 0.76, "optB88-vdW": 0.78, "RPBE": 0.96, "range": "0.20 eV, 24% of their mean size (0.03 eV without RPBE)"}, "top_above_the_free_molecule_eV": {"rev-vdW-DF2": -1.47, "r²SCAN+rVV10": -2.09, "optB88-vdW": -1.74, "RPBE": 1.26, "range": "3.35 eV, 204% of their mean size (0.62 eV without RPBE)", "signs": "differ, but only by RPBE's"}, "reaction_energy_eV": {"r²SCAN+rVV10": -0.28, "optB88-vdW": -0.18, "RPBE": -0.3, "signs": "agree"}, "rates": {"about": "By transition-state theory, at kT/h over the highest in free energy of the top and the two sides, with no tunnelling, diffusion or count of equivalent paths. Where two fragments meet, a constant is per site, and is to be multiplied by both coverages. The adsorbate's atoms vibrate harmonically on a rigid slab, with imaginary modes and those under 50 cm⁻¹ raised to that, which understates the entropy of what is loosely bound.", "°C": [200, 300, 400], "forward": {"rev-vdW-DF2_zero_point_change_to_the_top_eV": 0.02, "rev-vdW-DF2_prefactor_over_the_top_at_300_°C_per_s": "1.2e+12", "log10_rate_constant_per_s": {"rev-vdW-DF2": [3.4, 4.9, 6.0], "r²SCAN+rVV10": [3.7, 5.2, 6.2], "optB88-vdW": [3.5, 5.0, 6.0], "RPBE": [1.6, 3.4, 4.7], "range": [2.1, 1.8, 1.5], "range_without_RPBE": [0.3, 0.3, 0.2]}}, "backward": {"rev-vdW-DF2_zero_point_change_to_the_top_eV": 0.01, "rev-vdW-DF2_prefactor_over_the_top_at_300_°C_per_s": "1.0e+12", "log10_rate_constant_per_s": {"rev-vdW-DF2": [1.8, 3.6, 4.8], "r²SCAN+rVV10": [0.8, 2.8, 4.1], "optB88-vdW": [1.6, 3.4, 4.7], "RPBE": [-1.5, 0.8, 2.5], "range": [3.3, 2.8, 2.3], "range_without_RPBE": [1.0, 0.8, 0.7]}}, "from_the_gas": {"about": "Of an ideal gas that is trapped at every collision, and then either leaves or takes this step, on 15 sites a nm².", "collisions_per_site_and_s_at_10_Pa": [4100.0, 3700.0, 3500.0], "log10_chance_per_collision": {"rev-vdW-DF2": [0.0, 0.0, 0.0], "r²SCAN+rVV10": [0.0, 0.0, 0.0], "optB88-vdW": [0.0, 0.0, 0.0], "RPBE": [-21.3, -18.8, -17.1], "range": [21.3, 18.8, 17.1], "range_without_RPBE": [0.0, 0.0, 0.0]}}}, "in_rev-vdW-DF2": {"apart": {"Hf(CH3O)(MeCp)2(CH3)*": "Hf to 4 Hf and 1 N; C to 1 Hf (×3); H to 1 Hf; O to 1 Hf", "Hf(CH3O)(MeCp)2*": "Hf to 4 Hf and 1 N; C to 1 Hf (×2); H to 1 Hf (×2); O to 1 Hf", "CH3*": "C to 1 Hf"}, "along_the_path": {"before": {"eV_against_the_top_on_the_structures_mesh": -0.79, "parting_Hf1–C2_Å": 2.48, "bonded": "Hf to 4 Hf and 1 N; C to 1 Hf (×3); H to 1 Hf; O to 1 Hf"}, "top": {"eV_against_the_top_on_the_structures_mesh": 0.0, "parting_Hf1–C2_Å": 4.08, "bonded": "Hf to 4 Hf and 1 N; C to 2 Hf; C to 1 Hf (×2); H to 1 Hf (×2); O to 1 Hf"}, "after": {"eV_against_the_top_on_the_structures_mesh": -0.86, "parting_Hf1–C2_Å": 5.29, "bonded": "Hf to 4 Hf and 1 N; C to 1 Hf (×3); H to 1 Hf (×2); O to 1 Hf"}}, "at_the_top": {"bonds_to_the_slab_Å": {"Hf1–N(s)": [2.39], "Hf1–Hf(s)": [3.36, 3.41, 3.42, 3.57], "C2–Hf(s)": [2.54, 2.62], "C17–Hf(s)": [2.75], "H18–Hf(s)": [2.31], "C26–Hf(s)": [2.65], "H27–Hf(s)": [2.27], "O36–Hf(s)": [2.11]}, "own_bonds_Å": {"Hf1–C10": 2.59, "C6–C10": 1.5, "Hf1–C11": 2.48, "C10–C11": 1.42, "Hf1–C13": 2.48, "C11–C13": 1.43, "Hf1–C15": 2.62, "C13–C15": 1.41, "Hf1–C17": 2.65, "C10–C17": 1.44, "C15–C17": 1.41, "Hf1–C23": 2.65, "C19–C23": 1.5, "Hf1–C24": 2.55, "C23–C24": 1.4, "Hf1–C26": 2.46, "C24–C26": 1.43, "Hf1–C28": 2.51, "C26–C28": 1.44, "Hf1–C30": 2.56, "C23–C30": 1.43, "C28–C30": 1.42, "Hf1–O36": 2.18, "C32–O36": 1.41}, "bader_charge_e": -0.97, "bader_charges_e": {"Hf1": 1.79, "C2": -0.48, "C6": 0.03, "C10": -0.13, "C11": -0.17, "C13": -0.17, "C15": -0.11, "C17": -0.27, "C19": 0.04, "C23": -0.09, "C24": -0.13, "C26": -0.34, "C28": -0.2, "C32": 0.53, "O36": -1.23}, "work_function_eV": {"clean": 2.87, "with_it": 2.45}, "d_band_centre_of_the_bonded_atoms_when_clean_eV": 1.44, "largest_move_of_a_slab_atom_Å": 0.36, "wavenumbers_cm-1": "178i 51 58 65 84 91 93 112 118 128 140 150 162 165 168 176 183 212 219 235 246 256 269 284 291 315 328 336 341 342 383 462 574 575 584 591 615 624 634 725 753 762 803 819 836 842 852 863 893 931 943 963 969 1003 1007 1012 1015 1025 1040 1053 1058 1064 1128 1133 1144 1206 1215 1221 1228 1330 1335 1342 1355 1359 1366 1373 1379 1401 1409 1416 1423 1427 1432 1435 1437 1449 1461 1494 2681 2850 2902 2910 2926 2938 2943 2945 2960 2968 2988 3011 3019 3043 3118 3124 3129 3146 3160 3162", "structure_Å": "Hf1 0.00 0.00 2.55; C2 3.87 -1.19 2.13; H3 4.23 -2.22 2.31; H4 3.23 -0.92 2.98; H5 4.76 -0.52 2.30; C6 1.44 -3.40 3.34; H7 1.15 -4.36 3.82; H8 2.32 -3.02 3.86; H9 1.72 -3.63 2.30; C10 0.30 -2.43 3.39; C11 0.04 -1.56 4.48; H12 0.73 -1.40 5.31; C13 -1.30 -1.06 4.38; H14 -1.80 -0.42 5.10; C15 -1.89 -1.67 3.26; H16 -2.90 -1.49 2.89; C17 -0.92 -2.48 2.63; H18 -1.16 -3.27 1.90; C19 -0.01 1.42 6.04; H20 0.04 0.41 6.48; H21 -1.06 1.75 6.05; H22 0.55 2.09 6.71; C23 0.58 1.48 4.67; C24 0.15 2.31 3.62; H25 -0.72 2.96 3.64; C26 1.09 2.21 2.54; H27 1.23 3.04 1.83; C28 2.12 1.29 2.94; H29 3.03 1.09 2.39; C30 1.76 0.81 4.22; H31 2.35 0.10 4.81; C32 -2.91 1.40 2.98; H33 -2.56 1.40 4.02; H34 -3.78 0.72 2.90; H35 -3.26 2.41 2.71; O36 -1.88 1.00 2.10; Hf(s) -1.93 1.02 -0.01; Hf(s) 1.19 1.83 -0.09; Hf(s) -1.11 -2.12 -0.09; Hf(s) 2.11 -1.27 0.20; N(s) 0.05 -0.16 0.17; Hf(s) 5.05 -0.56 -0.03"}}, "notes": ["Whatever has over nine atoms other than H is in a wider cell than the rest. Each energy is taken against its own cell's clean slab.", "In RPBE the reactant lies above the free molecule at this structure, so that method's rates here mean little."], "run_times": ["a search for a fragment's poses with the learned potential PET-MAD (156 atoms): 1,834 s on 16 vCPUs (AMD EPYC).", "a search for a step's saddles with the learned potential PET-MAD (156 atoms): 3,317 s on 16 vCPUs (Intel Xeon).", "rev-vdW-DF2 search for a saddle and its ends in our DFT code, with the learned potential PET-MAD choosing the steps (156 atoms): 8,245 s on 16 vCPUs (Intel Xeon).", "rev-vdW-DF2 relaxation of a slab in our DFT code (120 atoms): 125 s on 16 vCPUs (AMD EPYC).", "a run of our DFT code that needed more memory, 2 runs (120 to 156 atoms): 345 to 454 s each on 16 vCPUs (AMD EPYC, Intel Xeon).", "rev-vdW-DF2 single point on a slab in our DFT code, with a search for lower electronic states, 2 runs (120 to 156 atoms): 779 to 1,102 s each on 32 vCPUs (AMD EPYC, Intel Xeon).", "r²SCAN+rVV10 single point on a slab in our DFT code, with a search for lower electronic states, 2 runs (120 to 156 atoms): 610 to 994 s each on 16 vCPUs (AMD EPYC, Intel Xeon).", "optB88-vdW single point on a slab in our DFT code, with a search for lower electronic states, 2 runs (120 to 156 atoms): 260 to 323 s each on 16 vCPUs (AMD EPYC, Intel Xeon).", "RPBE single point on a slab in our DFT code, with a search for lower electronic states, 2 runs (120 to 156 atoms): 200 to 226 s each on 16 vCPUs (AMD EPYC, Intel Xeon).", "rev-vdW-DF2 single point on a slab in our DFT code, with a search for lower electronic states (120 atoms): 122 s on 16 vCPUs (AMD EPYC).", "searches for saddles and their ends with a learned potential, and not DFT (156 atoms): 32 s on one shared H100.", "rev-vdW-DF2 force constants of an adsorbate by finite differences in our DFT code, 6 runs (156 atoms): 1,656 to 4,818 s each on 16 vCPUs (AMD EPYC, Intel Xeon)."]}